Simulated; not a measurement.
{"formula": "BaPd(PO4)2", "space_group": "C2/m", "property": "lattice thermal conductivity", "of": {"temperature_K": 300}, "method": {"name": "the phonons' Boltzmann equation with three-phonon, four-phonon and isotope scattering, and wave-like tunnelling between branches, on forces from r²SCAN", "program": "The DFT code, and phono3py 4.13, with our own scripts for the force constants, the four-phonon rates and the isotopes' scattering", "known_error": "In our test of r²SCAN near 300 K on 44 crystals that are bonded in three dimensions, it lay typically 13% above single crystals' measured values and 50% above polycrystals', and one in ten was off by a factor of 2. Our first tests had four-phonon rates from the quartic constants alone. With this record's method, on r²SCAN's or r²SCAN+rVV10's forces from the DFT code, 68 crystals' conductivities near 300 K lay a median of 12% above their measured values, and missed them by a factor of 1.3 on average. Most of those have no molecular ion."}, "notes": ["The crystal is taken as perfectly ordered, and any mixing of its elements on one kind of site, as in a solid solution, would usually lower the conductivity, and greatly if their masses differ widely.", "The conductivity is a mean over directions, for the perfect lattice as it is at 0 K, whether or not that survives to this temperature.", "The force constants were fitted to the forces in 118 randomly displaced supercells, with Born charges found by perturbation theory with r²SCAN.", "The strongest bonds set the cubic forces' share, which says little of a loosely held atom.", "The carriers' medians are weighted by the heat that each mode carries, and that of the free path needn't be the product of the other two. These medians follow whichever modes still carry the heat, so more scattering can raise them.", "The carriers' speed along a direction is only its part that way, and the figures that name no direction are of the mean.", "Branches are counted from the lowest at each wavevector.", "The phonons' mesh has 630 wavevectors, and a listed mode's share of the heat is that of all its equivalent wavevectors together. The modes nearest Γ also stand for the longer waves that the mesh misses, so their shares, and those of the lowest frequencies, depend on the mesh.", "Tunnelling between branches is in the conductivity, and is left out of the shares of the heat and of the medians.", "An element's sites are numbered in the order in which the structure lists them.", "Wavevectors q are in the reciprocal axes of the conventional cell.", "The remaining notes are on the crystal's structure and ground state.", "In our tests on compounds of Rh, Ir, Pd, Pt or Au with oxygen or a halogen, the gap in r²SCAN was typically 30 to 50% narrower than HSE06's, which may itself be too wide."], "values": {"conductivity_W_per_m_K": 2.8, "conductivity_by_axis_W_per_m_K": {"a": 2.4, "b": 4.0, "c": 2.0}, "principal_conductivities_W_per_m_K": [1.7, 2.6, 4.0], "isotopically_pure_conductivity_W_per_m_K": 2.8, "conductivity_in_100_nm_grains_W_per_m_K": 2.3, "conductivity_by_axis_within_one_100_nm_grain_W_per_m_K": {"a": 1.9, "b": 3.5, "c": 1.4}, "frequency_below_which_heat_is_carried_in_100_nm_grains_cm-1": {"50%": 102, "90%": 347}, "percent_of_heat_by_the_lowest_three_branches_in_100_nm_grains": 42, "lattice_thermal_diffusivity_mm2_per_s": 1.3, "isochoric_heat_capacity_MJ_per_m3_K": 2.06, "heat_carriers": {"median_free_path_nm": 4.8, "median_speed_km_per_s": 2.6, "median_lifetime_ps": 2.1, "percent_of_heat_capacity_that_carries_half_the_heat": 3.2}, "heat_carriers_along_the_best_direction": {"median_speed_km_per_s": 2.3, "median_lifetime_ps": 1.3, "percent_of_heat_capacity_that_carries_half_the_heat": 3.8}, "heat_carriers_along_the_worst_direction": {"median_speed_km_per_s": 1.7, "median_lifetime_ps": 3.6, "percent_of_heat_capacity_that_carries_half_the_heat": 0.62}, "frequency_below_which_heat_is_carried_cm-1": {"50%": 73, "90%": 304}, "percent_of_heat_by_frequency_cm-1": {"0 to 100": 59, "100 to 200": 21, "200 to 300": 10, "300 to 400": 4, "400 to 500": 2, "500 to 600": 1, "over 600": 4}, "percent_of_heat_by_branch": {"1": 9, "2": 22, "3": 21, "4": 6, "5": 7, "6": 4, "7 to 36": 30}, "modes_that_carry_the_most_heat": [{"branch": 3, "at": "q = (0, 0, 1/7)", "equivalent_wavevectors": 2, "frequency_cm-1": 34, "speed_km_per_s": 5.5, "lifetime_ps": 38, "percent_of_heat": 5.6}, {"branch": 3, "at": "q = (0, 1/9, 0)", "equivalent_wavevectors": 2, "frequency_cm-1": 47, "speed_km_per_s": 5.9, "lifetime_ps": 19, "percent_of_heat": 3.9}, {"branch": 2, "at": "q = (1/5, 0, 0)", "equivalent_wavevectors": 2, "frequency_cm-1": 24, "speed_km_per_s": 2.8, "lifetime_ps": 68, "percent_of_heat": 3.8}, {"branch": 3, "at": "q = (1/5, 1/9, 0)", "equivalent_wavevectors": 4, "frequency_cm-1": 57, "speed_km_per_s": 4.6, "lifetime_ps": 9.8, "percent_of_heat": 2.3}, {"branch": 3, "at": "q = (1/5, 0, 0)", "equivalent_wavevectors": 2, "frequency_cm-1": 39, "speed_km_per_s": 4.5, "lifetime_ps": 15, "percent_of_heat": 2.2}, {"branch": 2, "at": "q = (1/5, 0, −1/7)", "equivalent_wavevectors": 2, "frequency_cm-1": 31, "speed_km_per_s": 3.0, "lifetime_ps": 40, "percent_of_heat": 2.1}, {"branch": 2, "at": "q = (0, 1/9, 0)", "equivalent_wavevectors": 2, "frequency_cm-1": 22, "speed_km_per_s": 3.1, "lifetime_ps": 30, "percent_of_heat": 1.7}, {"branch": 2, "at": "q = (0, 1/9, 1/7)", "equivalent_wavevectors": 4, "frequency_cm-1": 29, "speed_km_per_s": 2.9, "lifetime_ps": 19, "percent_of_heat": 1.6}], "heat_capacity_weighted_anharmonic_linewidth_percent_of_frequency": 2.8, "cubic_forces_at_classical_thermal_displacements_percent_of_harmonic": 14, "four_phonon_percent_of_heat_carrying_phonons_scattering": 11, "tunnelling_percent_of_conductivity": 9}, "structure": {"cell": {"a": 7.972, "b": 5.216, "c": 7.779, "beta": 95.59}, "sites": [["Ba", "2a", 0, 0, 0], ["Pd", "2c", 0, 0, 0.5], ["P", "4i", 0.3747, 0, 0.6963], ["O", "4i", 0.2471, 0, 0.5371], ["O", "4i", 0.3152, 0, 0.8753], ["O", "8j", 0.0098, 0.2577, 0.3118]], "relaxed_in": "r²SCAN", "starting_structure": "a calculated one from the Open Quantum Materials Database"}, "ground_state": {"method": "r²SCAN", "program": "dft", "energy_above_hull_meV_per_atom": 2, "magnetic_order": "none"}, "notes_on_the_results": {"notes": ["The isotopes' scattering is by Tamura's formula, with each atom's density of modes from our own sum over 27,777 wavevectors, in place of phono3py's widths.", "The four-phonon rates are our own sum of the golden rule. Beside the quartic constants, their amplitude has the cubic ones in second order, which cancel much of the quartic term where stiff bonds swing.", "Resonances, which the three-phonon rates already count, are subtracted from the four-phonon ones, and a rate that then falls below zero is set to zero.", "The direction of the lowest principal value lies 27° from the normal to a and b.", "The conductivity would be 13% higher without four-phonon scattering, and 2% lower in the relaxation-time approximation.", "Our own correction for the longest sound waves, which phono3py's mesh samples poorly, gives 11% of the conductivity.", "The grains' walls are taken to scatter every phonon. The conductivity in grains includes 0.26 W/(m K) of tunnelling, which was calculated again with the walls' scattering added to the modes' widths. The values by axis within one grain include tunnelling.", "Tunnelling isn't calculated again for the mean values without four-phonon scattering and with one isotope of each element, but is held at 0.26 W/(m K).", "By the fitted force constants, the lowest optical mode at Γ is 68 cm⁻¹, moving the atoms mostly along a, with 67% of its kinetic energy on Ba, 15% on Pd and 12% on O; and the lowest mode of the waves that double the cell, at q = (0, 0, 1/2), is 27 cm⁻¹, moving the atoms mostly along b, with 72% of its kinetic energy on Ba and 28% on O (23% on O3). Under 40 cm⁻¹ the fit can be off by tens of cm⁻¹, and can hide a weak instability. A mode can be low because its atoms are heavy, so these shares needn't show which atom is held most loosely.", "A separate calculation of its harmonic spectrum, by frozen waves, found no imaginary mode at its own wavevectors."]}, "run_times": {"this_property": ["Drawing of randomly displaced supercells: 1 s on 4 vCPUs (AMD EPYC).", "r²SCAN single point, 74 runs: from 7 s (60 atoms, 2×2×2 k-mesh) to 22 s (60 atoms, 18 k-points) on 16 vCPUs (AMD EPYC), summing to 14 min.", "r²SCAN single point, 48 runs: from 14 s (36 atoms, 2×2×2 k-mesh) to 28 s (48 atoms, 2×2×2 k-mesh) on 4 vCPUs (AMD EPYC), summing to 18 min.", "r²SCAN DFPT permittivity and Born charges with their ground state (12 atoms, 96 k-points, further k-points of its own for the field's response): 15 s on 16 vCPUs (AMD EPYC).", "phono3py and our own script, phonon Boltzmann transport with three-phonon scattering and randomly sampled four-phonon processes, after a fit of force constants to given forces (12 atoms, 630 three-phonon q-points): 16 min on 16 vCPUs (AMD EPYC).", "Together these used 9.2 vCPU-hours."]}}